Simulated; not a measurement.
{"formula": "ZrCo2", "space_group": "P6_3/mmc", "property": "relaxed structure and formation energy", "method": {"name": "r²SCAN", "program": "dft", "known_error": "On magnetic metals in our tests, it missed measured formation enthalpies by 0.08 eV per atom and volumes by 2% on average. Its competing phases and elements may have used any of our builds. Put on one zero, their energies agreed within 0.13 meV per atom in nine of ten, but about one magnetic run in fifty ended in another state."}, "notes": ["A learned potential took the relaxation's first steps, and DFT finished it. No distortion of lower symmetry was looked for, except any that an order of spins or orbitals brings, so the crystal may be unstable against one.", "The hull is built from a list of measured and predicted phases of these elements, in the same method. Most of those were relaxed by a learned potential and then loosely by DFT, which in a few left the potential's cell as it was.", "In our tests the cohesive energies of 22 transition metals missed by 0.4 eV per atom on average, and a compound carries its elements' errors in proportion.", "The states at the Fermi level are averaged over about 0.1 eV.", "A label such as Co1 counts that element's sites, in the structure's order.", "The formation energy is relative to ω-Zr (lower in r²SCAN than its usual form) and ferromagnetic fcc Co (lower in r²SCAN than its usual form).", "r²SCAN puts the magnetic metals Cr, Fe and Co too low in energy beside many of their compounds, so one that has been made can seem unstable, most of all where that element is among its competing phases. In our tests, the formation energies of CoSb, Co₂P, Zr₂Co, HfCo₂, FeGe, FeSi and Cr₃Si lay about 0.1 to 0.2 eV per atom above measured ones, but those of Pt's alloys with Cr or Fe (CrPt₃, FePt, FePt₃ and Fe₃Pt) lay about as far below.", "r²SCAN can give a metal moments that are too large, or that the real one lacks, and can choose the wrong order."], "structure": {"cell": {"a": 4.898, "c": 8.076}, "sites": [["Zr", "4f", "1/3", "2/3", 0.0621], ["Co", "2a", 0, 0, 0], ["Co", "6h", 0.8321, 0.6642, 0.25]], "relaxed_in": "r²SCAN", "before_relaxation": {"source": "a calculated one from the Alexandria database", "space_group": "P6_3/mmc", "cell": {"a": 4.902, "c": 7.992}, "sites": [["Zr", "4f", "1/3", "2/3", 0.0646], ["Co", "2a", 0, 0, 0], ["Co", "6h", 0.832, 0.664, 0.25]]}}, "values": {"formation_energy_eV_per_atom": -0.202, "energy_above_hull_meV_per_atom": 46, "cohesive_energy_eV_per_atom": 5.25, "band_gap_eV": 0.0, "states_at_fermi_level_per_eV_per_atom": 0.92, "unenhanced_sommerfeld_coefficient_mJ_per_K2_per_mol_of_atoms": 2.17, "density_g_per_cm3": 8.28, "volume_Å3_per_atom": 13.98, "magnetic_order": "ferromagnetic", "kind_of_order_is_decided_in_this_method": true, "net_moment_μB_per_formula_unit": 2.32, "dimensions_of_bonding": 3, "is_polar": false, "nearest_neighbours_Å": {"Co–Co": 2.43, "Zr–Co": 2.87}, "neighbours": {"Zr": "12 Co (3 at 2.87 and 9 at 2.88 Å) and 4 Zr (3 at 3.00 and 1 at 3.04 Å)", "Co1": "6 Co at 2.47 Å and 6 Zr at 2.87 Å [icosahedron]", "Co2": "6 Co (2 at 2.43 and 4 at 2.47 Å) and 6 Zr at 2.88 Å [icosahedron]"}, "lowest_mixture_of_other_formulas": [{"formula": "Zr6Co23", "space_group": "Fm-3m", "share_of_atoms": 0.569, "formation_energy_eV_per_atom": -0.195, "structure_is_from": "the Materials Project"}, {"formula": "ZrCo", "space_group": "Pm-3m", "share_of_atoms": 0.431, "formation_energy_eV_per_atom": -0.318, "structure_is_from": "the Materials Project"}], "energy_above_that_mixture_meV_per_atom": 46}, "measured": ["Measured on Co2Zr (Fd-3m): density 8.46 g/cm³.", "Measured on Co2Zr (Fd-3m): formation enthalpy -107 kJ/mol, or -0.371 eV/atom (298 K, direct synthesis calorimetry).", "Measured on Co2Zr (Fd-3m): formation enthalpy -107 kJ/mol (298 K, direct synthesis calorimetry).", "Measured on ZrCo2 (Fd-3m): volume 13.89 Å³/atom (diffraction)."], "notes_on_the_results": {"notes": ["Another structure of this formula, a measured one (COD 1532069) in space group Fd-3m, lies 12 meV per atom below the crystal. That structure has a formation energy of −0.214 eV per atom and 14.0 Å³ per atom, and is listed with 6 atoms in its primitive cell. On its own mesh of k-points, that structure's gap is zero in r²SCAN.", "The relaxed crystal is itself among the listed phases, one built by analogy with a form of ZrMn₂."]}, "run_times": {"relaxation_and_ground_state": ["The learned potential PET-OMat, first guess at the structure, which DFT may not use (12 atoms): 9 s on 4 vCPUs (Intel Xeon).", "r²SCAN single point, 2 runs (12 atoms, spin-polarised): 23 s (75 k-points) and 87 s (320 k-points, light settings) on 4 vCPUs (Intel Xeon).", "r²SCAN relaxation, 4 runs (spin-polarised): from 16 s (12 atoms, 320 k-points, 6 steps) to 58 s (24 atoms, 128 k-points, 9 steps) on 16 vCPUs, summing to 2.1 min.", "r²SCAN single point, 5 runs: from 10 s (12 atoms, 320 k-points, light settings) to 1.8 min (12 atoms, 320 k-points, spin-polarised, light settings) on 4 vCPUs (Intel Xeon), summing to 4.3 min.", "r²SCAN single point, 10 runs (spin-polarised): from 10 s (12 atoms, 600 k-points) to 47 s (24 atoms, 300 k-points) on 16 vCPUs, summing to 4.7 min.", "r²SCAN single point with band energies (12 atoms, 600 k-points, bands at 128 k-points, spin-polarised): 32 s on 16 vCPUs (Intel Xeon).", "Together these used 2.4 vCPU-hours."]}}